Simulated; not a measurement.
{"formula": "Ba3Ti2O7", "space_group": "Fmm2", "property": "point defect", "of": {"defect": "N on O's site", "site": ["O", "16e", 0.245, 0.0945, 0.2659]}, "method": {"name": "HSE06 supercell at one k-point, with the atoms held where r²SCAN left them after a search in PBEsol, and corrected for its size", "program": "VASP 6.6.1, with our DFT code for the band gap and the permittivities, and pydefect 0.10.1 for the correction", "known_error": "Only two deep acceptors' levels were checked, which were 0.06 and 0.13 eV deeper than measured."}, "notes": ["Only the nearest neighbours are listed, so longer bonds may be left out.", "In such a compound of Ti, HSE06's gap may be too wide as well as too narrow, and the levels' depths err with it.", "The remaining notes are on the crystal's structure and ground state.", "The gap in r²SCAN is typically 20 to 30% too narrow, by our tests."], "caution": "Some of these results are doubtful; see the notes after them.", "structure": {"cell": {"a": 5.697, "b": 21.234, "c": 5.714}, "sites": [["Ba", "4a", 0, 0, 0], ["Ba", "8c", 0, 0.1835, 0.0014], ["Ti", "8c", 0, 0.095, 0.4882], ["O", "4a", 0, 0, 0.5147], ["O", "8c", 0, 0.1861, 0.5142], ["O", "16e", 0.245, 0.0945, 0.2659]], "relaxed_in": "r²SCAN", "starting_structure": "a calculated one from the Materials Project"}, "values": {"host_band_gap_eV": 3.87, "stable_charges": null, "transition_levels": [{"charges": "+3/0", "above_valence_band_eV": null, "below_conduction_band_eV": null}, {"charges": "0/-1", "above_valence_band_eV": 1.69, "below_conduction_band_eV": 2.18}]}, "ground_state": {"method": "r²SCAN", "program": "our DFT code", "energy_above_hull_meV_per_atom": 5, "magnetic_order": "none"}, "notes_on_the_results": {"notes": ["Charges from +3 to −1 were calculated, in a supercell of 108 atoms whose images lie 12.1 Å apart. There, at one mean-value k-point, away from Γ, VASP relaxed 17 defect structures with PBEsol, and then, with r²SCAN, the best at each charge that the defect held. A relaxation stops, often at its first step in the second functional, once it is predicted to gain under 4 meV more in the first or 8 meV in the second, and that gain is counted. One that runs out of steps may have up to 50 meV left. The size correction (after Kumagai and Oba) uses a static permittivity of 27 to 50 by axis. Of three sites it is on the one that is lowest at a charge of −1, by 0.20 and 0.27 eV in PBEsol. Its other charges were started only there, and on another site its levels may differ.", "VASP then ran HSE06 on five of the defect's structures and on the perfect cell, with the atoms held. Those are the states that were stable in r²SCAN or might become so, and the hybrid hasn't tested any other charge. The valence-band top is the perfect cell's highest level, moved by r²SCAN's step from its k-point to the true top, and the gap of 3.9 eV is HSE06's by our DFT code.", "The study in r²SCAN has these doubts. The closed shell at a charge of +1 came out unstable beside a stable open one, from whose structure it wasn't started. So a lower form or spin of it may have been missed, and its energy and levels aren't settled. That charge may be the lowest in mid-gap, so the energy there isn't settled. The hybrid ran only on its structures, so a level beside a charge of +1 isn't settled here either.", "As the Fermi level rises through the gap, the defect's charge seems to go from +3 to 0, then −1. (+3/0) isn't settled, and came out 1.64 eV above the valence-band top and 2.22 eV below the conduction-band bottom. It takes more than one electron at once (negative U), and there the charge +2 lies 0.09 eV higher and +1 lies 0.18 eV higher. (0/−1) lies 1.69 eV above the valence-band top and 2.18 eV below the conduction-band bottom.", "Counting from the valence-band top, the study from r²SCAN's energies, in the same gap, has (+3/0) at 1.45 eV; (0/−1) at 1.74 eV. Not all of that study's levels are settled.", "At a charge of −1, it has 2 Ti at 1.86 to 1.97 Å and 2 Ba at 2.76 to 2.80 Å, where O had 2 Ti at 1.89 to 2.15 Å and 2 Ba at 2.74 to 2.79 Å. At a charge of 0, with one unpaired electron and 62% of the atoms' spin on one N, it has 2 Ti at 2.00 to 2.07 Å and 4 Ba at 2.78 to 2.89 Å, where O had 2 Ti at 1.89 to 2.15 Å and 4 Ba at 2.74 to 2.88 Å. At a charge of +3, it has 2 O at 1.46 Å, 1 Ti at 1.92 Å and 1 Ba at 2.49 Å, where O had 2 Ti at 1.89 to 2.15 Å and 2 Ba at 2.74 to 2.79 Å (of which 1 Ba is now 3.26 Å away and 1 Ti is now 3.37 Å away), and lies 1.4 Å off the site."]}, "run_times": {"this_property": ["Our DFT code, r²SCAN single point (12 atoms, 64 k-points): 15 s on 4 vCPUs (Intel Xeon Platinum 8375C).", "Our DFT code, HSE06 single point with band energies (12 atoms, 64 k-points, bands at 2 k-points): 19 min on 16 vCPUs (AMD EPYC).", "Our DFT code, r²SCAN single point with band energies (12 atoms, 135 k-points, bands at 4 k-points): 16 s on 4 vCPUs (AMD EPYC).", "Our DFT code, r²SCAN DFPT Γ-point phonons, permittivity and Born charges with their ground state (12 atoms, 96 k-points, further k-points of its own for the field's response): 36 s on 16 vCPUs (AMD EPYC).", "pydefect, finite-size charge corrections, 22 runs: 2 to 3 s each on 4 vCPUs, summing to 49 s.", "Its runs, timed or not, include those on the perfect crystal, and the semilocal search for the defect's structures."]}}